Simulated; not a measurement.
{"formula": "Na4ThNp3S8", "space_group": "R-3m", "property": "electric field gradients and quadrupole couplings", "method": {"name": "r²SCAN", "program": "dft", "known_error": "In our tests on 74 crystals, none a known magnet or with a U, 83 quadrupole couplings lay typically 10% from the measured ones, but small ones can be far off, and in four salts with nearly degenerate d orbitals Fe's Mössbauer splittings were mostly 1.6 to 3 times too large."}, "notes": ["The gradients are for atoms at rest. Vzz is the tensor's principal value of largest size. A coupling is the size of eQVzz/h, for the isotope's tabulated quadrupole moment Q (Stone, IAEA, INDC(NDS)-0833, 2021). A site's number counts its element's sites in the structure's order.", "Spin–orbit coupling is left out, which can move the gradients at and beside Th and Np. In our tests it moved some heavy elements' by next to nothing, and Bi's in Bi₂Se₃ by over half.", "We haven't compared a gradient at Th with measurement, so the known error doesn't cover it.", "The gradients are those of the magnetic state, whose order, uneven filling of the orbitals or slight distortion can give a site a gradient or an asymmetry that the structure's symmetry forbids. Where it makes a site's atoms differ, the largest is given. An NQR line leaves out the hyperfine field of that order, which would split it.", "The remaining notes are on the crystal's structure and ground state.", "A partly filled 5f shell has several states in r²SCAN, and a calculation can end in one that is up to 0.1 eV per atom above the lowest, with another gap and another ranking of the magnetic orders. In our tests, r²SCAN's volumes for metals with moments on uranium, plutonium or americium ran from 6% too small to 15% too large.", "The ground state's moments on neptunium are the spins alone, without the orbital moments that spin–orbit coupling brings. The real moments on neptunium, and their order, may be quite different, and in many such metals they vanish.", "r²SCAN can give a metal moments that are too large, or that the real one lacks, and can choose the wrong order."], "caution": "Some of these results are doubtful; see the notes after them.", "structure": {"cell": {"a": 8.157, "c": 19.992}, "sites": [["Na", "3a", 0, 0, 0], ["Na", "9e", 0.5, 0, 0], ["Th", "3b", 0, 0, 0.5], ["Np", "9d", 0.5, 0, 0.5], ["S", "6c", 0, 0, 0.2449], ["S", "18h", 0.1682, 0.8318, 0.0878]], "relaxed_in": "r²SCAN", "starting_structure": "a calculated one from the Alexandria database"}, "values": {"sites": {"Na1": {"Vzz_1e21_V_per_m2": -0.03}, "Na2": {"Vzz_1e21_V_per_m2": 0.09, "asymmetry": 0.83, "Vzz_axis": "at right angles to c", "isotope": "23Na", "quadrupole_coupling_size_MHz": 0.237, "highest_NQR_line_MHz": 0.131}, "Th": {"Vzz_1e21_V_per_m2": 6.71, "asymmetry": 0.0, "isotope": "229Th", "quadrupole_coupling_size_MHz": 505, "highest_NQR_line_MHz": 151}, "Np": {"Vzz_1e21_V_per_m2": null}, "S1": {"Vzz_1e21_V_per_m2": -0.58, "asymmetry": 0.0, "isotope": "33S", "quadrupole_coupling_size_MHz": 0.979, "highest_NQR_line_MHz": 0.489}, "S2": {"Vzz_1e21_V_per_m2": -0.38, "asymmetry": 0.21, "isotope": "33S", "quadrupole_coupling_size_MHz": 0.645, "highest_NQR_line_MHz": 0.325}}}, "ground_state": {"method": "r²SCAN", "program": "dft", "energy_above_hull_meV_per_atom": 20, "magnetic_order": "ferromagnetic", "kind_of_order_is_decided_in_this_method": false}, "notes_on_the_results": {"notes": ["In 10²¹ V/m², Vzz comes out as +10.6 (asymmetry 0.29) at Np. That isn't given as a value, since the f shell may be partly filled, and this calculation can't be relied on for which of its orbitals are filled.", "At Th, S1 and S2, a coarser mesh of k-points may change the gradient by up to a quarter, or by 0.04 × 10²¹ V/m² where it is small.", "At Na1 the asymmetry comes out as 0.00, with Vzz along c, and 23Na's coupling and highest NQR line as 0.077 and 0.038 MHz. Only Vzz is given as a value, and it shows only that the gradient is near zero, since in a metal so small a one may be mostly the k-mesh's noise.", "Where the asymmetry is near 1, Vzz's sign and axis say little.", "The remaining notes are on the crystal's structure and ground state.", "The magnetic order is undecided, since the lowest states are too close to rank with confidence.", "The ground state's Fermi level lies about 0.5 eV above a gap of about 0.4 eV, with 1 electron between them for every 16 atoms. DFT can miss strong correlation in the 5f bands of neptunium, so the real states at the Fermi level may be quite different."]}, "run_times": {"this_property": ["r²SCAN single point with electric field gradients, 2 runs (16 atoms, spin-polarised): 7.7 min (6×6×6 k-mesh) and 10 min (8×8×8 k-mesh) on 16 vCPUs (Intel Xeon)."]}}